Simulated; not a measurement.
{"formula": "AlSbSe3", "space_group": "Cmc2_1", "property": "phonon spectrum", "method": {"name": "harmonic phonons by finite displacements in r²SCAN+rVV10", "program": "Our DFT code for the forces and phonopy 4.13 for the interpolation, with our own scripts for the force constants and sums", "known_error": "In our tests of r²SCAN, 11 of 136 crystals with a measured structure had an imaginary mode, and in 7 crystals whose lowest mode was at 20i to 73i cm⁻¹, VASP's lay within 9 cm⁻¹ of it."}, "notes": ["The force constants are from frozen waves at 6 distinct wavevectors, on a superlattice that is at least 7 Å across.", "The LO–TO splitting is from Born charges and ε∞ found by perturbation theory in our DFT code with r²SCAN.", "The optical frequencies at Γ are without the shift of the longitudinal modes.", "The zone's boundary is listed only where a wave doubles the cell.", "The dispersion's lines are in the reciprocal axes of the conventional cell, and run from Γ up to the wave that doubles the primitive cell. A point with * is interpolated, which is least sure for the lowest branches, and can make a real mode imaginary. At ζ = 0 the longitudinal modes have their shift for that direction. On a superlattice under 10 Å across, a low mode with * can be off by half or more, as one was in our test of HfVGe.", "A negative frequency is an imaginary one.", "Wavevectors q are in the reciprocal axes of the conventional cell. After ≡ comes the shortest equivalent one.", "The values leave out spin–orbit coupling.", "The remaining notes are on the crystal's structure and ground state.", "The gap in r²SCAN+rVV10 is typically 20 to 30% too narrow, by our tests.", "With spin–orbit coupling a gap in r²SCAN+rVV10 is usually too narrow, so it needn't be nearer the real one than the gap without."], "caution": "Some of these results are doubtful; see the notes after them.", "values": {"has_imaginary_modes": true, "most_imaginary_frequency_cm-1": -10, "most_imaginary_at": "q = (1, 0, 0) ≡ (0, 1, 0)", "highest_frequency_cm-1": 438, "optical_frequencies_at_gamma_cm-1": [18, 27, 49, 66, 71, 75, 77, 105, 108, 111, 119, 131, 133, 142, 144, 156, 164, 194, 194, 199, 201, 277, 277, 343, 345, 407, 408], "highest_longitudinal_frequency_at_gamma_cm-1": 438, "frequencies_at_zone_boundary_cm-1": {"q = (1, 0, 0) ≡ (0, 1, 0)": [-10, -8, 21, 29, 33, 38, 64, 74, 75, 76, 106, 106, 115, 115, 132, 132, 145, 147, 161, 161, 193, 197, 201, 204, 277, 277, 344, 348, 407, 410], "q = (1, 0, 1/2) ≡ (0, 1, 1/2)": [17, 17, 34, 34, 53, 53, 84, 84, 88, 88, 93, 93, 119, 119, 135, 135, 148, 148, 158, 158, 193, 193, 198, 198, 274, 274, 346, 346, 433, 433], "q = (0, 0, 1/2)": [23, 23, 34, 34, 50, 50, 84, 84, 88, 88, 93, 93, 120, 120, 135, 135, 147, 147, 159, 159, 193, 193, 199, 199, 274, 274, 346, 346, 432, 432], "q = (1/2, 1/2, 0)": [25, 27, 49, 53, 74, 77, 92, 95, 99, 101, 120, 124, 131, 132, 135, 136, 149, 150, 152, 154, 181, 181, 199, 199, 301, 303, 317, 321, 410, 411], "q = (1/2, 1/2, 1/2)": [27, 27, 69, 69, 73, 73, 78, 78, 89, 89, 105, 105, 131, 131, 134, 134, 142, 142, 161, 161, 183, 183, 204, 204, 301, 301, 329, 329, 410, 410]}, "dispersion_cm-1": {"(ζ, 0, 0)": {"ζ = 0": [0, 0, 0, 18, 27, 49, 66, 71, 77, 95, 105, 111, 119, 126, 131, 142, 144, 156, 164, 164, 194, 194, 199, 201, 277, 300, 343, 345, 407, 408], "ζ = 1/2*": [25, 26, 49, 53, 74, 77, 93, 94, 99, 101, 120, 124, 131, 132, 135, 136, 150, 150, 152, 154, 181, 181, 199, 199, 301, 303, 317, 321, 410, 411], "ζ = 1": [-10, -8, 21, 29, 33, 38, 64, 74, 75, 76, 106, 106, 115, 115, 132, 132, 145, 147, 161, 161, 193, 197, 201, 204, 277, 277, 344, 348, 407, 410]}, "(0, ζ, 0)": {"ζ = 0": [0, 0, 0, 18, 28, 49, 66, 71, 75, 78, 105, 108, 111, 120, 131, 133, 144, 147, 156, 165, 194, 198, 201, 203, 277, 277, 345, 347, 407, 410], "ζ = 1/2*": [-8, -6, 19, 19, 28, 46, 65, 72, 76, 77, 105, 107, 112, 118, 131, 133, 144, 147, 158, 164, 193, 198, 201, 203, 277, 277, 345, 348, 407, 410], "ζ = 1": [-10, -8, 21, 29, 33, 38, 64, 74, 75, 76, 106, 106, 115, 115, 132, 132, 145, 147, 161, 161, 193, 197, 201, 204, 277, 277, 344, 348, 407, 410]}, "(0, 0, ζ)": {"ζ = 0": [0, 0, 0, 18, 27, 52, 66, 71, 75, 77, 105, 108, 111, 119, 131, 133, 142, 144, 164, 182, 194, 199, 199, 204, 277, 277, 343, 347, 408, 438], "ζ = 1/4*": [13, 25, 27, 28, 51, 60, 67, 73, 73, 79, 99, 101, 114, 125, 134, 134, 141, 143, 163, 177, 193, 196, 196, 203, 275, 275, 345, 347, 418, 437], "ζ = 1/2": [23, 23, 34, 34, 50, 50, 84, 84, 88, 88, 93, 93, 120, 120, 135, 135, 147, 147, 159, 159, 193, 193, 199, 199, 274, 274, 346, 346, 432, 432]}}, "density_of_states": {"bin_width_cm-1": 25, "percent_of_modes": [2, 9, 10, 12, 11, 16, 7, 12, 2, 0, 0, 3, 7, 4, 0, 0, 6, 1], "percent_imaginary": 0.1}, "mean_frequency_cm-1": null, "zero_point_energy_meV_per_atom": null, "vibrational_entropy_J_per_K_mol_atoms": null, "isochoric_heat_capacity_J_per_K_mol_atoms": null}, "structure": {"cell": {"a": 3.969, "b": 21.925, "c": 6.336}, "sites": [["Al", "4a", 0, 0.1111, 0], ["Sb", "4a", 0, 0.3423, 0.0627], ["Se", "4a", 0, 0.0859, 0.3596], ["Se", "4a", 0, 0.2091, 0.8424], ["Se", "4a", 0, 0.4365, 0.3355]], "relaxed_in": "r²SCAN+rVV10", "starting_structure": "a calculated one from the Alexandria database"}, "ground_state": {"method": "r²SCAN+rVV10", "program": "our DFT code", "energy_above_hull_meV_per_atom": 32, "magnetic_order": "none"}, "notes_on_the_results": {"notes": ["There are imaginary modes at 1 of the 6 wavevectors that were calculated. The lowest calculated mode is 10i cm⁻¹ at the zone-boundary point q = (1, 0, 0) ≡ (0, 1, 0). It has 63% of its kinetic energy on Se and 30% on Sb, and moves the atoms mostly along a. So the crystal would probably distort at 0 K, unless zero-point motion prevents it. Heat can make such a structure stable, which harmonic phonons can't show.", "The sums over the modes don't count as values, since they need every mode to be real. With every imaginary mode, which is 0.1% of all, taken as a real one of the same size, the sums over the zone give a mean frequency of 161 cm⁻¹, a zero-point energy of 30.0 meV per atom, and at 298 K an entropy of 37.9 and a heat capacity of 23.3 J/(K·mol of atoms). The lowest gap in the spectrum runs from 205 to 274 cm⁻¹."]}, "run_times": {"this_property": ["Our DFT code, r²SCAN+rVV10 single point (10 atoms, 160 k-points): 31 s on 4 vCPUs (AMD EPYC).", "Our DFT code, r²SCAN+rVV10 single point, 80 runs: from 11 s (10 atoms, 160 k-points) to 37 s (20 atoms, 80 k-points) on 16 vCPUs (AMD EPYC), summing to 36 min.", "Our DFT code, r²SCAN DFPT permittivity and Born charges with their ground state (10 atoms, 60 k-points, further k-points of its own for the field's response): 74 s on 4 vCPUs (AMD EPYC 9R45).", "phonopy, phonon spectrum and thermal properties from given force constants (10 atoms): 2 s on 4 vCPUs (AMD EPYC).", "phonopy, phonon density of states from given force constants (10 atoms): 2 s on 4 vCPUs (AMD EPYC).", "phonopy, phonon dispersion from given force constants (10 atoms): 1 s on 4 vCPUs (AMD EPYC).", "Together these used 9.6 vCPU-hours."]}}